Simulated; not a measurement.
{"formula": "Li4CuWO6", "space_group": "C2", "property": "Bader charges", "method": {"name": "r²SCAN+U (U = 3 eV on Cu and 3 eV on W), with Bader's analysis of the density", "program": "our DFT code", "known_error": "In our tests on over 100 crystals, our DFT code's and VASP's mean charges of an element differed by 0.01 e in the median, and by about 0.3 e at most, in perchlorates, where our DFT code's match a calculation with all the electrons."}, "notes": ["A Bader charge is not an oxidation state: in a salt it's usually smaller, and in an alloy it also counts how the atoms share the space.", "Our own script averages the atoms' charges, and gives any maximum of the density on a bond between two like atoms of a non-metal or metalloid to those atoms.", "The values leave out spin–orbit coupling.", "The remaining notes are on the crystal's structure and ground state.", "In our tests on ten oxides and oxychlorides of divalent Cu, the gap in r²SCAN with a U missed measured ones by 0.4 eV on average, and was from 1.0 too narrow to 0.4 too wide.", "r²SCAN+U can choose the wrong magnetic order, or give one to a crystal that really has none."], "caution": "The crystal's structure or ground state is in some doubt; see the notes after the results.", "values": {"mean_charges_e": {"Li": 0.9, "Cu": 1.21, "W": 3.17, "O": -1.33}, "mean_basin_volumes_Å3": {"Li": 2.9, "Cu": 8.6, "W": 8.3, "O": 13.3}}, "structure": {"cell": {"a": 5.038, "b": 8.996, "c": 5.029, "beta": 107.73}, "sites": [["Li", "2a", 0, 0, 0], ["Li", "2a", 0, 0.324, 0], ["Li", "2a", 0, 0.6735, 0], ["Li", "2b", 0, 0.1742, 0.5], ["Cu", "2b", 0, 0.839, 0.5], ["W", "2b", 0, 0.5087, 0.5], ["O", "4c", 0.2258, 0.5004, 0.2593], ["O", "4c", 0.2347, 0.6518, 0.737], ["O", "4c", 0.2411, 0.348, 0.7214]], "relaxed_in": "r²SCAN+U (U = 3 eV on Cu and 3 eV on W)", "starting_structure": "a calculated one from the Open Quantum Materials Database"}, "ground_state": {"method": "r²SCAN+U", "program": "our DFT code", "energy_above_hull_meV_per_atom": 57, "magnetic_order": "ferromagnetic", "kind_of_order_is_decided_in_this_method": false}, "notes_on_the_results": {"notes": ["The remaining notes are on the crystal's structure and ground state.", "The magnetic order is undecided, since the lowest states are too close to rank with confidence.", "The gap depends on the order: in r²SCAN+U and on the same k-points, another state, with opposed spins and no net moment, has a gap that is 0.16 eV wider."]}, "run_times": {"this_property": ["Our DFT code, r²SCAN+U single point with Bader charges (12 atoms, 450 k-points, spin-polarised): 52 s on 16 vCPUs (Intel Xeon)."]}}